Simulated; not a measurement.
{"film": "amorphous In–Ga–Zn oxide (In:Ga:Zn = 1:2:1)", "defect": "one added H", "method": "Plane-wave PAW DFT in VASP 6.6.1, with the potentials In_d, Ga_d_GW, Zn, O and H, at 450 eV, in a periodic amorphous cell of about 72 metal atoms, made self-consistent at the one k-point (¼, ¼, ¼). Each run begins with a rough one in PBEsol, which in a charged cell gives a BRMIX warning, as it starts from neutral atoms. Every run is a single point at a structure that r²SCAN relaxed in our DFT code, in a cell that a learned potential had quenched. A defect's structure is a minimum from a search about one site. It needn't be the lowest there, nor its charge the stable one. The cell has one defect for about 100 O, and a uniform background cancels any charge. Its O are matched to the perfect film's by the least movement, which also names any vacant site, and a distance from the defect is from the nearest of that site and its H. r²SCAN and LAK are meta-GGAs, and HSE06 is a screened hybrid. A quadrupole coupling, as NMR sees it, is C_Q = eQV_zz/h, where V_zz is the largest principal value in size of the electric field gradient at the nucleus, with the atoms at rest and no spin. η is that tensor's asymmetry, from 0 to 1, and near 1 the sign of C_Q means little. Q is 2.85783 for ²H, −25.58 for ¹⁷O, 772 for ¹¹⁵In, 107 for ⁷¹Ga and 122 for ⁶⁷Zn, in mb (Pyykkö, Mol. Phys. 116, 1328, 2018), the last good to 8%. The cores are frozen, so their polarisation is left out. The atoms described are any H, any hydroxyl's O, the nearest metal to any H on metal and, where electrons are trapped, the nearby metal or pair of metals whose spheres gain most s electrons in r²SCAN. Beside an H, those must also match the metals that hold the electrons in our DFT code. If that leaves no O or no metal, the most changed one is added, which is that within 4 Å whose 1s level the defect moves most, up or down. In, Ga and Zn count as bonded to O within 2.65, 2.35 and 2.5 Å, and to H within 2.45, 2.2 and 2.25, and H to O within 1.3.", "film's_making": "The film is modelled by 8 cubic, periodic and stoichiometric cells of 171 atoms, with no surface and no hydrogen of their own. A learned potential cooled each from a melt, at 10 K/ps from 1,900 to 700 K, at no pressure. r²SCAN relaxed the cells to zero pressure, though a cube keeps a shear stress of about 1 GPa, and aged them: it put a vacancy (neutral, and +2) or a proton at each O, or a hydride beside each metal atom, relaxed, undid that and relaxed again, and kept any form that was over 0.04 eV lower with no O–O or metal–metal bond. A wider search can still find lower ones. A sputtered or ALD film isn't made so, and its structure may differ.", "known_errors": "Against PySCF's r²SCAN with all electrons in 11 small molecules, the gradients at In, Ga and Zn were on average 10 to 12% too small with the usual potentials, and 2 to 4% with semicore ones, which free the next s and p shells. With either they were about 4% too small at O, and 3% too large at H. In four cells of amorphous InGaZnO₄, semicore potentials raised In's by 10%, Ga's by 9% and Zn's by 4%. No value here is corrected for that. In five defects' cells with the usual potentials, a cutoff of 600 eV or four k-points moved an element's in r²SCAN by under 1% on average. No larger cell was tried, and no second code has repeated a film.", "lab_check": "Against seven measured couplings of Zn, Ga and O in crystalline oxides and hydroxides, r²SCAN's median miss was 20%, which misses our bar of 15%, LAK's 20% and HSE06's 18%. r²SCAN's were 20 to 26% too small at three Ga, 43% at the one Zn, and up to 17% too large at three O. With semicore potentials, which we tried afterwards, its median miss was 18%. We found none at In or H, or in a film.", "series": "Quadrupole couplings: added H atoms in amorphous In–Ga–Zn oxide (In:Ga:Zn = 1:2:1)", "cell": {"name": "cell 1, site 136", "atoms_with_no_defect": "In18 Ga36 Zn18 O99", "side_Å": 12.86, "film's_density_g/cm³": 5.66}, "charge": "+1", "hydrogen_is": "a hydroxyl", "atoms_within_4_Å_of_the_defect_or_described_below,_by_their_numbers_in_this_cell,_xyz_in_Å": "H 171: 0.00 0.00 0.00; O 139: 0.67 0.61 -0.38; O 136: -0.94 -1.51 0.59; Ga 37: 2.23 0.60 0.73; Ga 19: 0.60 0.34 -2.35; O 116: 0.37 -1.48 -2.05; Ga 48: 0.36 -1.72 2.00; Ga 43: -0.17 -2.65 -0.74; O 157: 2.05 -0.90 1.73; O 133: -1.30 1.98 1.82; O 155: -0.91 1.47 -2.63; Ga 45: -2.85 -1.39 0.06; Ga 51: 0.16 2.95 1.20; O 126: 1.76 2.14 1.60; O 149: -2.54 -1.25 -1.80; O 93: 1.33 -3.13 0.22; O 152: -0.41 -0.71 3.34; Zn 59: -2.84 1.91 0.69; O 86: 2.15 1.33 -2.58; O 147: -3.73 0.30 0.18; O 160: 0.13 3.72 -0.48; Zn 66: -2.58 0.40 -2.70; Ga 35: -0.95 3.19 -1.87; O 99: 3.87 0.61 -0.05", "about_this_form": ["The film doesn't go back once this defect is undone, so its changes include a lasting rearrangement."], "nuclei": [{"nucleus": "²H of atom 171", "is": "a hydroxyl's H", "neighbours_(and_how_many_O_each_metal_has)": "nearest O at 0.981 and 1.87 Å; its O has Ga at 1.92 Å (4 O), Ga at 1.99 Å (5 O)", "C_Q_MHz": {"r²SCAN": 0.242, "LAK": 0.241, "HSE06": 0.244}, "η": {"r²SCAN": 0.09, "LAK": 0.1, "HSE06": 0.1}}, {"nucleus": "¹⁷O of atom 139", "is": "a hydroxyl's O", "neighbours_(and_how_many_O_each_metal_has)": "Ga at 1.92 Å (4 O), Ga at 1.99 Å (5 O); H at 0.981 Å", "from_the_defect_Å": 0.98, "in_the_perfect_film": "Ga at 1.85 Å (4 O), Ga at 1.89 Å (4 O), Ga at 1.91 Å (5 O)", "moved_from_there_Å": 0.6, "in_the_perfect_film_in_r²SCAN": {"C_Q_MHz": 4.42, "η": 0.61}, "C_Q_MHz": {"r²SCAN": 6.1, "LAK": -6.01, "HSE06": 6.22}, "η": {"r²SCAN": 0.9, "LAK": 0.99, "HSE06": 0.87}}, {"nucleus": "⁶⁷Zn of atom 66", "is": "the most changed metal within 4 Å", "neighbours": "O at 1.88, 1.99, 2.05 and 2.10 Å; nearest metal Ga at 2.92 Å", "from_the_defect_Å": 3.76, "in_the_perfect_film": "O at 1.88, 1.96, 1.96 and 2.17 Å; nearest metal Ga at 2.96 Å", "moved_from_there_Å": 0.07, "in_the_perfect_film_in_r²SCAN": {"C_Q_MHz": 24.9, "η": 0.81}, "C_Q_MHz": {"r²SCAN": -22.6, "LAK": -22.8, "HSE06": -23.5}, "η": {"r²SCAN": 0.82, "LAK": 0.82, "HSE06": 0.78}}], "other_atoms_within_4_Å": {"columns": "the atom (and its neighbours), its distance from the defect in Å, C_Q in MHz in the perfect film in r²SCAN, the same here in r²SCAN, LAK and HSE06, and η here in r²SCAN", "rows": ["O 136 (Ga3) 1.87 5.00 -4.72 -4.53 -4.84 0.91", "Ga 37 (4 O) 2.42 21.9 19.9 20.1 20.6 0.40", "Ga 19 (5 O, was 4 O) 2.45 11.1 -14.3 -14.5 -14.8 0.18", "O 116 (Ga3) 2.56 5.31 4.81 4.52 5.02 0.59", "Ga 48 (4 O, was 5 O) 2.67 14.8 -14.5 -14.7 -15.0 0.90", "Ga 43 (4 O, was 5 O) 2.76 -19.0 -16.0 16.3 -16.6 0.99", "O 157 (Ga3) 2.82 3.39 4.91 4.58 5.11 0.29", "O 133 (InGaZn) 2.99 5.83 5.67 5.26 5.88 0.19", "O 155 (Ga2Zn) 3.15 4.70 2.95 2.72 3.13 0.86", "Ga 45 (5 O) 3.17 -11.2 -14.6 -14.7 -15.2 0.21", "Ga 51 (4 O) 3.19 12.8 12.9 12.9 13.4 0.32", "O 126 (InGa2) 3.19 5.33 5.43 5.00 5.68 0.58", "O 149 (InGaZn) 3.35 5.76 5.75 5.44 5.92 0.30", "O 93 (GaZn2, was Ga2Zn) 3.40 3.50 -3.06 -2.91 -3.18 0.69", "O 152 (InGaZn2) 3.44 -2.70 -2.86 -2.66 -3.04 0.57", "Zn 59 (4 O) 3.49 34.3 27.5 27.9 27.9 0.31", "O 86 (Ga2Zn) 3.61 5.17 4.97 4.65 5.18 0.37", "O 147 (Ga2Zn) 3.75 3.01 2.86 2.66 3.01 0.25", "O 160 (Ga2Zn2) 3.75 3.95 4.00 3.77 4.16 0.62", "Ga 35 (5 O) 3.82 15.0 16.5 16.8 17.1 0.78", "O 99 (Ga2Zn) 3.92 6.02 5.98 5.55 6.20 0.70"]}, "run_times": ["r²SCAN ground state, with core levels and field gradients, in VASP, 2 runs (171 to 172 atoms): 694 to 783 s each on 16 vCPUs (AMD EPYC, Intel Xeon).", "LAK ground state, with core levels and field gradients, in VASP (172 atoms): 1,350 s on 16 vCPUs (Intel Xeon).", "HSE06 ground state, with core levels and field gradients, in VASP (172 atoms): 2,261 s on 16 vCPUs (AMD EPYC)."]}